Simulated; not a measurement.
{"formula": "CuHf2F11", "space_group": "C2/c", "property": "effective masses", "method": {"name": "r²SCAN without spin–orbit coupling or phonons, as the bare bands' conductivity masses, averaged over each edge's carriers at 300 K", "program": "The DFT code and BoltzTraP2 26.3.1"}, "notes": ["A carrier's mass is the harmonic mean over directions.", "The distance to the next band is the least at one k-point, among the states within 0.1 eV of the edge.", "A density-of-states mass is that of one band with both spins which would hold as many carriers.", "The moments are held in their order, which a real crystal may have lost at 300 K. Another order, even of nearly the same energy, can halve or double a heavy mass.", "Values are capped at 50 mₑ. A heavier mass is only rough, and the interpolation's noise can make it far too light.", "The remaining notes are on the crystal's structure and ground state.", "r²SCAN can choose the wrong magnetic order, or give one to a crystal that really has none."], "caution": "Some of these results are doubtful; see the notes after them.", "structure": {"cell": {"a": 12.851, "b": 8.015, "c": 9.445, "beta": 131.72}, "sites": [["Cu", "4e", 0, 0.1536, 0.25], ["Hf", "8f", 0.2378, 0.347, 0.1918], ["F", "4c", 0.25, 0.25, 0], ["F", "8f", 0.0541, 0.3821, 0.959], ["F", "8f", 0.0998, 0.1513, 0.5106], ["F", "8f", 0.1116, 0.0228, 0.7816], ["F", "8f", 0.1286, 0.307, 0.287], ["F", "8f", 0.2296, 0.4046, 0.7542]], "relaxed_in": "r²SCAN", "starting_structure": "a calculated one from the Alexandria database"}, "values": {"electron_mass_mₑ": 5.1, "electron_masses_by_direction_mₑ": {"along a": 2.4, "along b": 6.5, "normal to the ab plane": 39}, "electron_density_of_states_mass_mₑ": 3.7, "effective_density_of_conduction_states_at_300_K_per_cm3": 1.8e+20, "conduction_bottom_at": "Γ", "distance_to_the_next_conduction_band_of_its_spin_eV": 0.0, "distance_to_the_conduction_bottom_of_the_other_spin_eV": "over 5", "hole_mass_mₑ": 4.8, "hole_masses_by_direction_mₑ": {"along a": 2.3, "along b": 5.7, "normal to the ab plane": "over 50"}, "hole_density_of_states_mass_mₑ": 8.4, "effective_density_of_valence_states_at_300_K_per_cm3": 6.1e+20, "valence_top_at": "Γ", "distance_to_the_next_valence_band_of_its_spin_eV": 0.0, "distance_to_the_valence_top_of_the_other_spin_eV": 0.03}, "ground_state": {"method": "r²SCAN", "program": "dft", "energy_above_hull_meV_per_atom": 75, "magnetic_order": "ferromagnetic", "kind_of_order_is_decided_in_this_method": false}, "notes_on_the_results": {"notes": ["Electrons, whose edge lies at Γ: 2.42 mₑ along a, 6.47 along b and 39.0 normal to the ab plane, with a harmonic mean of 5.06. Their density-of-states mass, that of one band with both spins which would hold as many carriers as all their valleys do, is 3.71 mₑ. At the edge's own wavevector, the next band of its spin lies 0.10 eV higher. Among the states within 0.1 eV of the edge, that vertical distance falls to zero. The other spin's edge lies about 5.72 eV higher.", "Holes, whose edge lies at Γ: 2.28 mₑ along a, 5.69 along b and 150 normal to the ab plane, with a harmonic mean of 4.83. Their density-of-states mass, that of one band with both spins which would hold as many carriers as all their valleys do, is 8.40 mₑ. At the edge's own wavevector, the next band of its spin lies 0.05 eV lower. Among the states within 0.1 eV of the edge, that vertical distance falls to zero. The other spin's edge lies about 0.03 eV lower.", "The gap of these bands, 1.28 eV, is well under HSE06's, 2.85, but HSE06 can overstate the gaps of such compounds, so either may be the nearer.", "The remaining notes are on the crystal's structure and ground state.", "The magnetic order is undecided, since the lowest states are too close to rank with confidence.", "The gap depends on the order: in r²SCAN and on the same k-points, another state, with opposed spins and no net moment, has a gap that is 0.13 eV wider.", "Without a U, the gap in r²SCAN of a compound with moments on an open d shell can be several times too narrow."], "on_the_method": {"known_error": "We have no test on magnets or on bands as narrow as its electrons' and holes', whose masses depend strongly on the functional, and whose real carriers often hop as small polarons."}}, "run_times": {"this_property": ["r²SCAN single point with band energies, 8 runs (28 atoms, 108 k-points, spin-polarised): from 32 s (bands at 28 k-points) to 1.9 min (bands at 281 k-points) on 16 vCPUs, summing to 9.8 min.", "BoltzTraP2, band interpolation and Boltzmann transport (28 atoms, 12 bands, 593 irreducible k-points): 32 s on 4 vCPUs (Intel Xeon).", "Together these used 2.6 vCPU-hours."]}}